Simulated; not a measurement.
{"material": "amorphous SiO₂/largely crystalline HfO₂ with an oxide layer of 50% W and 50% Yb, at 10.9×10¹⁴ cations/cm²", "family": "thinner and thicker dipole layers between amorphous silica and largely crystalline hafnia", "design": {"dopant": "Yb", "codopant": "W", "share": 50, "cations": 12}, "added_cations_1e14_per_cm2": {"W": 5.44, "Yb": 5.44}, "method": "Learned potentials made this structure. NEP89 quenched the two films, and PET-MAD relaxed them, and then, with every mass set to 25 u, melted the middle of the stack at 5000 K, held it at 3200 K for 4.5 ps, cooled it to 1400 K in 9 ps and then to 100 K, and relaxed it. r²SCAN in VASP at 420 eV (PAW, Γ point, dipole correction) then relaxed it for up to 12 steps, towards 0.12 eV/Å. Atoms tagged 0 stayed where the potentials put them, and those tagged 2 moved as one body. A threshold shift is the vacuum step of a blank, which is the same stack with a layer of HfO₂, less this stack's. The learned potential is poor for open 4f shells, so it melted Lu in place of Yb, and only the DFT relaxation tells the two apart. There Yb is trivalent, with its 4f electrons held in the core, so their levels are left out of the gap. Our DFT code has no PAW file of Eu, Gd or Yb with 4f in the core, so VASP calculated these cells. The undoped ones are our DFT code's. The blank's layer has as many cations as this one. What HSE06 adds to the blank is taken from a blank with eight. No cell was tested for whether bonds still join the silica to the hafnia.", "check_against_measurements": "At this dose the method failed its check. With La, Al and Y, mean shifts from the blank were 0.37 V off, where predicting no shift gives 0.29, though the three came out in the measured order. From the stack with no layer, which wasn't the check's zero, they were 0.20 V off. The measured values were interpolated or scaled from other doses, and the other elements and quantities are unchecked at this one. No measured shift was compared for W. No measured shift was compared for Yb.", "limits": "There is no silicon channel, gate metal or fixed charge, and the layer was put at the interface by hand. The potentials have no explicit long-range electrostatics. PET-MAD's energies favour large dipoles more than r²SCAN's do, so it probably exaggerates differences between layers. The slab's free faces can set its gap. The melt's height is fixed by an assumed volume for each oxide, which the added thickness mostly repeats.", "note": "This is one small glass. Its step scatters from glass to glass by 0.6 to 1.2 V, depending on the layer, so only the mean of many is a prediction. A state's shares are of its weight inside VASP's PAW spheres, and another division would give other shares.", "zero_of_the_shifts": "The blank only adds HfO₂ to HfO₂, which should shift nothing, yet its vacuum step lies 0.41 ± 0.05 V from that of the stack with no layer, for an unknown cause. So the zero of these shifts is unsure by about that much, and those from the blank were mostly more negative than the measured ones. This layer's mean shift is negative from the blank and positive from the stack with no layer, so the calculation doesn't show which way it moves a threshold.", "threshold_shift_of_all_cells_V": {"mean": -0.281, "standard_error": 0.092, "cells": 128, "mean_from_the_stack_with_no_layer": 0.129}, "r2SCAN": {"vacuum_step_hafnia_less_silica_eV": -1.409, "slab_gap_eV": 2.359, "highest_filled_state_shares": {"O": 0.85, "Si": 0.0, "Hf": 0.01, "Yb": 0.14, "W": 0.01}, "lowest_empty_state_shares": {"O": 0.21, "Si": 0.0, "Hf": 0.08, "Yb": 0.0, "W": 0.71}, "threshold_shift_V": 0.267, "largest_force_left_eV_per_angstrom": 0.854, "dopants": {"W": {"effective_coordination_number": 4.62, "oxygen_bond_angstrom": 1.847, "share_of_its_oxygens_on_Si": 0.1, "share_of_its_oxygens_on_Hf": 0.52}, "Yb": {"effective_coordination_number": 5.11, "oxygen_bond_angstrom": 2.192, "share_of_its_oxygens_on_Si": 0.48, "share_of_its_oxygens_on_Hf": 0.16}}, "Si_O_Si_bridges": 42, "oxygens_on_one_Si": 12, "O_O_bonds": 0}, "structure_from_the_learned_potentials": {"cell_angstrom": [10.5, 10.5, 32.0], "elements": "O O O O O O Si O Si Si Si O O O O O Si Si Si O O O O O O Si Si Si O O O Si O O O O Si O O O O Si O O O O Si Si O O Si Si O O Si O O O O O Si Si Si Si O O O Si O O O Si O O Hf O O Hf O Hf O O O Hf O Hf O O O O Hf O Hf Hf Hf Hf O O O O O O Hf O O O Hf O Hf O O O O Hf O O Hf Hf O O O Hf O O Hf O Hf O O O Hf Hf O O O Hf Hf O O O O Hf O O O O O O Yb O O O O O W Yb W Yb O O O O Yb W O Yb O O W W O O O O O O W O Yb O O O O", "tags": "101110011011010001010010011000100001011110010000100011110011111001010101211122122221221112212111211211222111121122221212211221122111221221112221111111111111111111111111111111111111111", "positions_angstrom": [[7.994, 2.738, 9.931], [5.072, 6.774, 6.618], [5.078, 6.625, 10.163], [9.155, 6.446, 15.778], [0.827, 6.899, 9.899], [7.881, 7.636, 6.28], [1.552, 8.604, 6.623], [8.323, 4.544, 11.913], [4.0, 5.445, 9.992], [4.148, 9.952, 6.455], [8.113, 9.265, 11.12], [9.859, 4.68, 9.847], [2.979, 3.093, 6.525], [2.081, 0.623, 12.56], [3.766, 5.393, 8.347], [9.77, 1.144, 8.712], [4.413, 2.364, 6.756], [3.623, 0.719, 12.019], [8.202, 1.289, 9.116], [4.556, 4.057, 10.68], [1.189, 4.68, 8.107], [5.832, 3.13, 6.448], [1.595, 8.359, 11.9], [2.469, 7.542, 7.488], [9.342, 5.638, 5.559], [3.109, 6.094, 12.686], [1.316, 0.94, 14.025], [9.357, 4.074, 6.006], [6.7, 7.83, 8.472], [0.802, 9.751, 7.486], [1.945, 6.567, 13.747], [0.252, 5.694, 8.968], [4.373, 0.968, 5.908], [9.897, 6.681, 7.967], [2.63, 5.498, 6.024], [7.391, 5.529, 9.731], [3.447, 0.871, 8.91], [7.798, 9.721, 12.629], [0.792, 9.76, 9.958], [4.241, 2.116, 12.535], [7.33, 8.27, 14.96], [7.42, 2.819, 6.728], [1.883, 1.278, 8.726], [6.424, 5.08, 22.205], [0.444, 3.66, 5.918], [4.423, 2.023, 8.345], [1.805, 4.212, 6.65], [0.62, 0.262, 8.726], [6.964, 8.039, 11.008], [3.784, 10.035, 8.048], [9.432, 7.019, 6.427], [6.34, 7.835, 6.894], [2.846, 5.856, 11.079], [1.777, 10.193, 14.9], [6.604, 6.944, 9.818], [6.066, 3.868, 12.903], [8.34, 2.939, 5.32], [7.462, 1.465, 7.661], [8.328, 3.632, 14.371], [3.759, 0.658, 10.439], [4.624, 3.646, 12.273], [7.584, 6.727, 15.403], [7.509, 4.464, 13.322], [3.541, 6.37, 7.073], [8.438, 3.956, 7.404], [7.833, 10.475, 10.022], [2.795, 9.296, 5.75], [8.359, 4.315, 10.312], [5.598, 9.187, 6.33], [9.475, 8.434, 10.987], [0.24, 7.899, 5.884], [0.591, 8.319, 10.69], [7.79, 3.07, 24.662], [3.673, 4.723, 22.853], [2.386, 6.52, 22.535], [8.986, 4.721, 22.779], [7.79, 10.071, 24.662], [3.952, 1.316, 25.159], [0.57, 3.208, 21.184], [1.286, 6.566, 26.254], [7.834, 1.318, 26.619], [10.318, 6.568, 24.86], [10.317, 3.067, 24.862], [7.39, 3.036, 22.457], [2.581, 4.816, 26.63], [1.286, 3.066, 26.255], [8.917, 8.368, 23.036], [3.607, 10.037, 21.207], [3.605, 1.371, 23.022], [7.833, 4.818, 26.617], [6.541, 3.065, 26.249], [3.633, 8.268, 23.046], [9.204, 4.817, 25.146], [4.819, 1.32, 21.304], [4.759, 4.671, 20.853], [8.519, 2.745, 18.734], [0.14, 1.316, 26.675], [1.101, 1.363, 22.882], [4.797, 0.978, 19.298], [5.394, 1.315, 26.68], [4.495, 4.914, 16.471], [5.855, 5.91, 19.426], [1.287, 10.065, 26.255], [0.14, 4.817, 26.676], [2.54, 6.569, 24.673], [6.424, 8.129, 22.343], [2.197, 3.092, 22.583], [5.924, 3.017, 21.025], [7.532, 10.075, 22.598], [10.316, 10.066, 24.863], [1.14, 8.198, 22.532], [3.789, 6.582, 21.033], [5.064, 10.066, 24.867], [6.54, 6.565, 26.248], [2.581, 1.319, 26.631], [5.393, 8.315, 26.68], [4.756, 8.381, 21.178], [9.204, 1.316, 25.147], [8.501, 2.537, 20.904], [2.539, 3.07, 24.672], [7.791, 6.57, 24.662], [7.681, 6.581, 22.584], [6.347, 1.3, 22.82], [2.581, 8.318, 26.628], [3.953, 8.316, 25.157], [9.088, 6.648, 21.137], [10.174, 8.482, 21.156], [5.394, 4.816, 26.68], [7.833, 8.317, 26.616], [8.876, 1.305, 23.069], [2.215, 10.079, 22.606], [10.129, 1.307, 21.435], [0.139, 8.315, 26.677], [5.065, 3.066, 24.867], [10.022, 1.174, 19.245], [6.541, 10.065, 26.249], [9.204, 8.316, 25.146], [1.099, 4.903, 22.825], [7.76, 8.957, 19.055], [1.31, 7.408, 16.342], [5.065, 6.565, 24.865], [3.952, 4.816, 25.158], [2.539, 10.072, 24.672], [3.317, 2.892, 20.866], [9.801, 10.13, 16.684], [5.985, 9.946, 17.172], [10.267, 8.16, 14.138], [0.071, 8.729, 19.088], [5.942, 8.512, 13.207], [4.429, 4.028, 18.867], [6.2, 10.186, 20.988], [2.027, 3.286, 17.247], [6.728, 6.266, 16.7], [3.579, 4.573, 13.169], [0.396, 6.721, 15.084], [10.079, 2.991, 15.22], [5.711, 5.039, 17.813], [2.732, 3.965, 15.544], [10.171, 1.022, 14.004], [4.252, 7.194, 12.992], [4.309, 1.61, 16.225], [0.888, 10.204, 21.053], [8.921, 9.848, 14.569], [0.174, 10.301, 18.218], [7.203, 5.973, 13.966], [3.219, 2.177, 18.452], [9.454, 2.611, 17.099], [1.839, 0.312, 18.018], [5.312, 0.212, 15.731], [10.274, 4.993, 21.222], [6.953, 3.767, 17.839], [8.91, 10.075, 21.173], [4.546, 9.287, 14.948], [1.696, 2.427, 14.495], [0.702, 4.867, 15.162], [6.758, 0.592, 14.798], [6.413, 10.032, 19.041], [4.399, 9.931, 12.576], [2.652, 8.837, 13.59], [7.362, 1.109, 18.752], [1.026, 6.223, 20.759], [9.521, 4.498, 19.672], [5.074, 8.693, 19.257]]}, "structure_after_r2SCAN": {"cell_angstrom": [10.5, 10.5, 32.0], "elements": "O O O O O O Si O Si Si Si O O O O O Si Si Si O O O O O O Si Si Si O O O Si O O O O Si O O O O Si O O O O Si Si O O Si Si O O Si O O O O O Si Si Si Si O O O Si O O O Si O O Hf O O Hf O Hf O O O Hf O Hf O O O O Hf O Hf Hf Hf Hf O O O O O O Hf O O O Hf O Hf O O O O Hf O O Hf Hf O O O Hf O O Hf O Hf O O O Hf Hf O O O Hf Hf O O O O Hf O O O O O O Yb O O O O O W Yb W Yb O O O O Yb W O Yb O O W W O O O O O O W O Yb O O O O", "tags": "101110011011010001010010011000100001011110010000100011110011111001010101211122122221221112212111211211222111121122221212211221122111221221112221111111111111111111111111111111111111111", "positions_angstrom": [[7.997, 2.731, 9.928], [5.072, 6.774, 6.618], [5.102, 6.542, 10.18], [9.195, 6.185, 15.773], [0.873, 6.889, 9.868], [7.881, 7.636, 6.28], [1.552, 8.604, 6.623], [8.353, 4.574, 11.884], [4.018, 5.362, 9.993], [4.148, 9.952, 6.455], [8.127, 9.228, 11.104], [9.87, 4.667, 9.83], [2.979, 3.093, 6.525], [2.222, 0.415, 12.595], [3.766, 5.393, 8.347], [9.77, 1.144, 8.712], [4.413, 2.364, 6.756], [3.738, 0.528, 11.999], [8.202, 1.289, 9.116], [4.579, 3.946, 10.648], [1.189, 4.68, 8.107], [5.832, 3.13, 6.448], [1.555, 8.288, 11.921], [2.469, 7.542, 7.488], [9.342, 5.638, 5.559], [3.165, 5.888, 12.704], [1.439, 0.727, 14.042], [9.357, 4.074, 6.006], [6.7, 7.83, 8.472], [0.802, 9.751, 7.486], [2.005, 6.369, 13.752], [0.252, 5.694, 8.968], [4.373, 0.968, 5.908], [9.897, 6.681, 7.967], [2.63, 5.498, 6.024], [7.402, 5.498, 9.673], [3.447, 0.871, 8.91], [7.848, 9.589, 12.647], [0.825, 9.751, 9.954], [4.364, 1.922, 12.532], [7.397, 8.02, 14.944], [7.42, 2.819, 6.728], [1.883, 1.278, 8.726], [6.425, 4.424, 22.157], [0.444, 3.66, 5.918], [4.423, 2.023, 8.345], [1.805, 4.212, 6.65], [0.62, 0.262, 8.726], [6.991, 7.987, 10.978], [3.784, 10.035, 8.048], [9.432, 7.019, 6.427], [6.34, 7.835, 6.894], [2.862, 5.73, 11.094], [1.923, 9.987, 14.918], [6.609, 6.903, 9.793], [6.165, 3.663, 12.798], [8.34, 2.939, 5.32], [7.462, 1.465, 7.661], [8.448, 3.4, 14.245], [3.771, 0.632, 10.419], [4.698, 3.46, 12.226], [7.615, 6.482, 15.448], [7.572, 4.289, 13.289], [3.541, 6.37, 7.073], [8.438, 3.956, 7.404], [7.844, 10.473, 10.04], [2.795, 9.296, 5.75], [8.372, 4.306, 10.293], [5.598, 9.187, 6.33], [9.482, 8.402, 10.894], [0.24, 7.899, 5.884], [0.61, 8.298, 10.67], [7.734, 2.41, 24.533], [3.645, 4.073, 22.754], [2.36, 5.9, 22.415], [8.975, 4.079, 22.669], [7.733, 9.411, 24.534], [3.895, 0.656, 25.03], [0.562, 2.559, 21.095], [1.23, 5.905, 26.126], [7.777, 0.658, 26.491], [10.262, 5.907, 24.732], [10.261, 2.407, 24.734], [7.373, 2.362, 22.35], [2.524, 4.156, 26.502], [1.23, 2.405, 26.126], [8.886, 7.7, 22.929], [3.625, 9.37, 21.105], [3.58, 0.715, 22.907], [7.777, 4.157, 26.489], [6.484, 2.404, 26.12], [3.612, 7.604, 22.929], [9.147, 4.156, 25.018], [4.817, 0.664, 21.209], [4.789, 4.055, 20.82], [8.526, 2.149, 18.608], [0.084, 0.656, 26.546], [1.088, 0.712, 22.757], [4.815, 0.37, 19.225], [5.338, 0.655, 26.552], [4.581, 4.612, 16.499], [5.966, 5.4, 19.528], [1.23, 9.404, 26.126], [0.083, 4.157, 26.548], [2.484, 5.909, 24.544], [6.41, 7.468, 22.194], [2.184, 2.434, 22.455], [5.889, 2.382, 20.978], [7.534, 9.41, 22.472], [10.26, 9.405, 24.735], [1.128, 7.575, 22.396], [3.752, 5.936, 20.934], [5.008, 9.405, 24.739], [6.484, 5.904, 26.119], [2.524, 0.659, 26.503], [5.337, 7.654, 26.551], [4.753, 7.714, 21.024], [9.147, 0.656, 25.018], [8.477, 1.883, 20.79], [2.482, 2.41, 24.543], [7.735, 5.909, 24.533], [7.667, 5.946, 22.461], [6.341, 0.628, 22.716], [2.525, 7.658, 26.5], [3.896, 7.655, 25.029], [9.06, 6.014, 21.016], [10.189, 7.825, 20.992], [5.337, 4.155, 26.551], [7.776, 7.657, 26.488], [8.858, 0.646, 22.95], [2.205, 9.435, 22.47], [10.112, 0.662, 21.323], [0.083, 7.654, 26.548], [5.008, 2.405, 24.739], [10.029, 0.584, 19.153], [6.484, 9.404, 26.12], [9.148, 7.655, 25.018], [1.093, 4.265, 22.703], [7.809, 8.411, 18.922], [1.322, 7.222, 16.361], [5.008, 5.904, 24.737], [3.895, 4.155, 25.03], [2.482, 9.412, 24.544], [3.318, 2.252, 20.756], [9.929, 9.661, 16.614], [5.91, 9.279, 17.086], [10.286, 7.891, 14.099], [0.115, 8.105, 18.983], [6.024, 8.276, 13.151], [4.534, 3.548, 18.828], [6.22, 9.553, 20.882], [2.131, 2.84, 17.214], [6.801, 5.99, 16.773], [3.657, 4.367, 13.149], [0.44, 6.495, 15.081], [10.124, 2.708, 15.198], [5.818, 4.664, 17.832], [2.76, 3.759, 15.6], [10.29, 0.766, 13.996], [4.318, 6.984, 12.998], [4.508, 1.278, 16.356], [0.892, 9.575, 20.924], [8.999, 9.625, 14.579], [0.287, 9.728, 18.168], [7.181, 5.711, 14.042], [3.326, 1.704, 18.369], [9.463, 2.102, 16.979], [1.953, -0.21, 18.022], [5.512, -0.086, 15.78], [10.265, 4.355, 21.129], [7.057, 3.374, 17.786], [8.93, 9.405, 21.074], [4.702, 9.187, 14.757], [1.769, 2.239, 14.478], [0.758, 4.627, 15.208], [7.085, 0.378, 15.072], [6.414, 9.443, 18.938], [4.504, 9.679, 12.397], [2.748, 8.653, 13.536], [7.334, 0.546, 18.545], [0.993, 5.637, 20.661], [9.544, 3.854, 19.566], [5.11, 8.052, 19.14]]}, "run_times": ["melt and quench of 2 cells with the learned potential PET-MAD, 64 runs (183 atoms): 2,363 to 5,221 s each on 4 vCPUs (AMD EPYC, Intel Xeon).", "r²SCAN relaxation in VASP, 128 runs (183 atoms): 1,918 to 6,652 s each on 16 vCPUs (AMD EPYC, Intel Xeon).", "HSE06 single point in VASP, 4 runs (183 atoms): 1,917 to 3,871 s each on 16 vCPUs (AMD EPYC)."]}